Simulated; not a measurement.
{"material": "amorphous Zn₅₈Sn₂₄Mg₁₈ oxide", "nominal_atomic_percent": {"Mg": 8.04, "O": 55.36, "Sn": 10.71, "Zn": 25.89}, "how_its_cells_were_made": "The learned potential PET-MAD-S 1.6 cooled 6 melts of about 100 atoms (starting temperature 3200 to 3700 K) at 71 to 81 K/ps, with its pressure corrected to DFT's, to 45% of their starting temperature, and then to 300 K in a few ps. VASP, in r²SCAN+rVV10 without spin, then relaxed each glass's atoms and volume at 0 K. Springs kept the hot anions from pairing. So fast a quench leaves more disorder than a real glass has, and the composition may really crystallise or unmix.", "cell": "Number 5 of 6. One cell's values scatter about the glass's.", "atoms_in_the_cell": {"Mg": 8, "O": 56, "Sn": 11, "Zn": 26}, "structure": {"method": "A learned potential's quench, last relaxed in r²SCAN+rVV10 by our DFT code.", "cubic_cell_side_angstrom": 10.842, "positions_angstrom": {"Mg": [[1.61, 5.92, 8.32], [0.05, 10.8, 10.47], [5.3, 8.15, 10.8], [9.74, 9.6, 7.96], [4.97, 0.12, 9.78], [5.37, 3.78, 4.78], [6.98, 1.2, 4.89], [3.23, 7.64, 2.96]], "O": [[2.46, 1.36, 2.12], [8.75, 0.42, 4.22], [6.99, 2.11, 3.17], [5.02, 6.36, 9.9], [4.54, 3.63, 1.76], [5.73, 10.5, 4.22], [7.83, 1.57, 0.41], [4.8, 0.34, 1.01], [1.59, 9.89, 0.5], [3.35, 3.2, 7.61], [5.12, 9.55, 6.68], [1.27, 4.02, 1.86], [0.81, 10.04, 8.69], [9.03, 8.12, 9.13], [6.55, 4.96, 3.65], [0.61, 1.92, 10.43], [10.37, 8.84, 3.84], [6.74, 4.33, 0.39], [9.75, 2.83, 2.34], [7.67, 8.07, 4.34], [5.43, 2.07, 5.75], [9.84, 5.75, 3.76], [6.86, 7.24, 1.48], [0.38, 3.0, 5.03], [9.22, 0.19, 9.22], [6.85, 7.12, 7.62], [3.9, 6.1, 1.97], [6.43, 9.51, 9.86], [8.74, 5.29, 6.23], [1.47, 4.4, 9.56], [9.7, 5.51, 0.44], [3.58, 1.61, 9.96], [6.22, 1.38, 8.82], [3.94, 9.27, 9.36], [3.32, 4.04, 4.56], [2.66, 1.03, 5.79], [8.97, 3.32, 8.97], [1.55, 5.03, 6.44], [6.38, 4.09, 8.3], [4.45, 8.77, 1.73], [9.93, 8.37, 1.04], [0.95, 1.89, 7.69], [10.39, 0.39, 1.61], [2.14, 9.04, 6.31], [10.32, 5.92, 8.59], [10.4, 10.78, 6.22], [5.08, 5.15, 6.17], [9.92, 8.11, 6.49], [2.11, 9.29, 3.12], [7.94, 9.92, 6.85], [7.74, 10.12, 1.8], [1.4, 7.22, 9.85], [4.59, 7.32, 4.44], [1.97, 6.67, 4.26], [3.46, 6.67, 7.51], [8.24, 2.06, 6.38]], "Sn": [[2.15, 3.04, 5.96], [8.52, 1.17, 2.24], [3.09, 10.29, 1.71], [8.86, 6.8, 7.53], [0.67, 2.13, 1.66], [9.03, 9.43, 5.15], [3.34, 6.0, 5.53], [5.37, 5.8, 8.03], [10.36, 7.22, 10.34], [2.15, 2.63, 9.19], [1.4, 10.78, 6.91]], "Zn": [[10.36, 4.78, 2.27], [4.04, 2.09, 0.96], [7.22, 2.89, 9.96], [10.83, 5.04, 5.19], [7.82, 5.82, 0.71], [10.07, 1.83, 8.69], [4.82, 5.15, 0.51], [8.06, 3.77, 7.24], [1.13, 8.34, 4.78], [10.38, 4.31, 9.8], [2.95, 4.51, 2.61], [8.34, 8.32, 2.27], [7.78, 10.59, 10.6], [3.65, 8.65, 7.52], [6.52, 9.08, 7.99], [4.48, 0.32, 5.57], [5.84, 8.69, 5.02], [2.14, 8.94, 9.74], [7.69, 0.79, 7.77], [6.53, 3.58, 2.15], [5.64, 6.51, 2.89], [0.3, 9.43, 2.18], [8.05, 5.94, 4.41], [5.22, 2.56, 7.62], [9.87, 1.69, 5.36], [5.89, 10.18, 2.34]]}}, "density": {"method": "The volume that VASP's r²SCAN+rVV10 gave after the learned potential's quench.", "known_error": "It was 4% from the measured density (root mean square) in 45 oxide glasses and dense films.", "g_per_cm3": 5.34}, "thermal_conductivity": {"method": "Calculated by the harmonic theory of Allen and Feldman, in r²SCAN+rVV10 without spin, by our plane-wave PAW DFT code. That relaxed the cell's atoms again at its volume, to 0.003 eV/Å, and found its force constants by perturbation theory, at 500 eV and Γ. They were interpolated to 4×4×4 wavevectors, with the long-ranged forces of the Born charges. A mode's diffusivity sums its couplings to the others by the heat flux, and we gave that sum's delta function a Gaussian's standard deviation of 1 meV, which is four spacings of the lower half of the modes. The modes have Bose–Einstein statistics, and the structure is frozen at every temperature. Anharmonicity, the long free paths of sound waves, any electrons' heat and a film's interfaces are left out.", "known_error": "It usually reads low, and it failed its check on films. For about 55 bulk oxide glasses at room temperature, it gave a median 0.8 of the measured value, and 0.65 to 1.1 for eight in ten. About a quarter of those were measured as diffusivities, which we multiplied by our own heat capacities. For 19 oxide and nitride films the median was 0.8 too, but that range was 0.5 to 1.6, and it predicted the changes between one laboratory's films no better than assuming none. In–Zn and In–Ga–Zn oxides read 0.45 to 0.75, and no oxide of Hf or Zr could be checked. Other temperatures are nearly unchecked, and the cold values can be much lower still, as Si₃N₄'s was at 100 K.", "at_300_k_w_per_m_k": 0.731, "along_x_y_and_z_at_300_k_w_per_m_k": [0.743, 0.752, 0.697], "by_temperature_w_per_m_k": {"100 K": 0.418, "150 K": 0.543, "200 K": 0.63, "250 K": 0.69, "300 K": 0.731, "400 K": 0.781, "500 K": 0.808, "600 K": 0.823}}, "dielectric_response": {"method": "Perturbation theory in r²SCAN+rVV10 by our DFT code, on a shifted 2×2×2 mesh, with the ions' part from the harmonic modes at Γ. One soft mode can dominate that part in a cell.", "known_error": "These weren't themselves checked against measurements. In 356 oxide cells both constants were a median 2% above those of a method in VASP, whose static constant erred by about 25% against measured oxides. That one was 1.6 to 1.8 times too high for five of nine films with much La or Zr, and only 0.4 to 0.6 of the four highest measured constants, those of Nb₂O₅, SrTa₂O₆, LaLuO₃ and a bismuth borate.", "electronic_dielectric_constant": 3.92, "static_dielectric_constant": 11.3, "mean_born_charges_e": {"Mg": 2.06, "O": -1.98, "Sn": 3.7, "Zn": 2.07}}, "run_times": ["r²SCAN+rVV10 relaxation, perturbation theory with a field and Allen–Feldman sums in our DFT code (101 atoms): 600 s on 16 vCPUs (AMD EPYC)."]}